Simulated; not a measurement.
{"formula": "Ag2ZnIn2S5", "space_group": "Cm", "property": "Pockels effect", "method": {"name": "r²SCAN perturbation theory for χ⁽²⁾, the Raman tensors, the Born charges and the vibrations at Γ, in a clamped cell at 0 K and at low optical frequency", "program": "The DFT code, with our own scripts for combining those by Veithen, Gonze and Ghosez's formula", "known_error": "The error of these figures isn't known, since our tests against measurement counted no such run."}, "notes": ["The remaining notes are on the crystal's structure and ground state.", "r²SCAN puts Cu's and Ag's filled d levels too high, so such a compound's gap is typically 0.6 to 1.1 eV too narrow, and can close."], "caution": "Some of these results are doubtful; see the notes after them.", "values": {"largest_r_pm_per_V": null, "largest_n3r_pm_per_V": null, "largest_n3r_over_the_permittivity_along_the_field_pm_per_V": null}, "structure": {"cell": {"a": 20.972, "b": 3.984, "c": 5.849, "beta": 106.12}, "sites": [["Ag", "2a", 0, 0, 0], ["Ag", "2a", 0.2118, 0, 0.206], ["Zn", "2a", 0.4117, 0, 0.4127], ["In", "2a", 0.6032, 0, 0.6118], ["In", "2a", 0.8092, 0, 0.8003], ["S", "2a", 0.1066, 0, 0.8678], ["S", "2a", 0.3167, 0, 0.067], ["S", "2a", 0.5033, 0, 0.2746], ["S", "2a", 0.7061, 0, 0.4747], ["S", "2a", 0.903, 0, 0.6209]], "relaxed_in": "r²SCAN", "starting_structure": "a calculated one, made by putting other elements into a structure from the Materials Project or the Crystallography Open Database and relaxing it with the learned potential PET-OMat"}, "ground_state": {"method": "r²SCAN", "program": "dft", "energy_above_hull_meV_per_atom": 21, "magnetic_order": "none"}, "notes_on_the_results": {"notes": ["This run failed a check, so its figures are only in these notes, as calculated, and aren't given as values. In r²SCAN the least direct gap is only 0.61 eV, under our limit of 0.7 eV, below which a response of third order depends strongly on the gap, and may not be converged.", "The electrons' response keeps r²SCAN's own gap, which is about 0.6 eV on its k-mesh, though a mesh can miss the band edges. The cell is clamped, as above its acoustic resonances, so the part that a piezoelectric strain adds is left out.", "r in pm/V, with its electrons' and its ions' parts in brackets, and x along a, y along b and z normal to both: r₅₁ = +3.59 (+2.41, +1.17), r₁₃ = +3.36 (+2.43, +0.94), r₁₁ = −3.35 (−2.18, −1.17), r₃₃ = +1.81 (+1.40, +0.41), r₃₁ = +1.25 (+0.41, +0.83), r₅₃ = +1.18 (+0.42, +0.76), and the other independent entries are smaller.", "The largest coefficient for any polarisation of the light and direction of the field is 5.71 pm/V, for light polarised at θ = 65° from z and φ = 180° from x, and a field at θ = 67° from z and φ = 180° from x. The clamped permittivity along that field is 9.41.", "Of that coefficient, taken as positive, the electrons give +4.03 pm/V and the ions +1.68. The ions' largest parts come from the vibrations at 224 cm⁻¹ (+1.77 pm/V, with its kinetic energy 89% on S), 302 cm⁻¹ (−0.71 pm/V, with 78% on S and 15% on Zn) and 276 cm⁻¹ (−0.54 pm/V, with 77% on S and 21% on In).", "The electrons' refractive index n at low frequency is 2.532 for light polarised along b; 2.550 at θ = 75° from z and φ = 180° from x; 2.562 at θ = 15° from z and φ = 0° from x (x lies along a, and z is normal to a and b). A field E changes the refractive index n by −n³rE/2.", "The product n³r reaches 94.7 pm/V, for about the same light and field as r.", "The ratio of n³r to the clamped permittivity along the field reaches 10.1 pm/V, for about the same light and field as r."]}, "run_times": {"this_property": ["r²SCAN DFPT Raman tensors and χ⁽²⁾ with their ground state (10 atoms, 48 k-points, 576-point k-mesh for the density and further k-points of its own for the field's response): 12 min on 16 vCPUs (AMD EPYC).", "r²SCAN DFPT Γ-point phonons, permittivity and Born charges with their ground state (10 atoms, 160 k-points, further k-points of its own for the field's response): 12 min on 4 vCPUs (Intel Xeon Platinum 8124M).", "Together these used 3.9 vCPU-hours."]}}